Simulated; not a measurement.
{"material": "NbC", "structure_type": "space group Fm-3m", "space_group": "Fm-3m (225)", "method": "Plane-wave PAW DFT, on a perfect, fully ordered crystal. r²SCAN, PBEsol and RPBE each relaxed it at 0 K within its space group, and searched its primitive cell for a lower electronic or magnetic state. Each keeps its own lattice. The main method is r²SCAN, whose lattice and moments any further method takes, with no such search. Spin–orbit coupling is left out unless it's named. Each film or square line is a flawless single crystal at 295 K, with the bulk's bands, and with walls that are assumed to scatter every electron diffusely. Grain boundaries, liners, surface states and confinement are left out, so the narrowest widths only show that model's limit. It's solved in the relaxation-time approximation, in which each state takes the transport time of the nearest patch of the Fermi surface in the bulk's full Boltzmann solution for scattering by phonons. A mean is over 192 evenly spread orientations, as for long grains in series.", "lab_check": "This model passed its lab check on elemental metals' films. With diffuse faces the main method differed from 16 measured rises in resistivity of thin single-crystal films, of 6 elemental metals and nearly all from one laboratory, by 39% on average (12 too low), where our limit for passing is 50%, and gave about half of the one magnet's. It differed from 12 less certain values by a factor of 1.5 on average. An earlier study of this model missed a stricter limit on more films. Lines are unchecked. No compound has a firm check.", "conventional_cell_by_method": {"r²SCAN": {"a_A": 4.4818}, "PBEsol": {"a_A": 4.4497}, "RPBE": {"a_A": 4.5039}}, "primitive_cell_in_r²SCAN": {"vectors_A": [[0.0, 2.2409, 2.2409], [2.2409, 0.0, 2.2409], [2.2409, 2.2409, 0.0]], "fractional_sites": [["Nb", 0.0, 0.0, 0.0], ["C", 0.5, 0.5, 0.5]]}, "largest_difference_from_a_fuller_solution_on_the_Cartesian_axes_at_5_to_20_nm_percent": {"r²SCAN": 0.6, "PBEsol": 0.8, "RPBE": 0.7, "r²SCAN with spin–orbit coupling": 0.6}, "widths_nm": [2, 3, 4, 5, 7, 10, 15, 20, 30, 50], "mean_resistivity_uohm_cm": {"r²SCAN": {"bulk": 24.6, "film": [42.8, 36.6, 33.4, 31.5, 29.4, 27.8, 26.6, 26.1, 25.6, 25.1], "line": [61.3, 48.5, 42.1, 38.3, 34.1, 31.0, 28.7, 27.6, 26.6, 25.7]}, "PBEsol": {"bulk": 17.9, "film": [35.8, 29.9, 26.8, 24.9, 22.8, 21.2, 20.0, 19.4, 18.9, 18.5], "line": [54.5, 41.9, 35.6, 31.8, 27.6, 24.4, 22.1, 21.0, 19.9, 19.1]}, "RPBE": {"bulk": 22.5, "film": [41.0, 34.7, 31.5, 29.6, 27.4, 25.8, 24.6, 24.1, 23.5, 23.1], "line": [59.8, 46.9, 40.4, 36.6, 32.2, 29.1, 26.7, 25.6, 24.5, 23.7]}, "r²SCAN with spin–orbit coupling": {"bulk": 24.7, "film": [42.9, 36.7, 33.5, 31.6, 29.4, 27.9, 26.7, 26.2, 25.7, 25.2], "line": [61.3, 48.5, 42.2, 38.4, 34.2, 31.1, 28.8, 27.7, 26.6, 25.8]}}, "least_and_most_of_the_orientations_tried_in_r²SCAN_uohm_cm": {"film": {"5 nm": [28.7, 34.0], "10 nm": [26.6, 28.8], "20 nm": [25.6, 26.5]}, "line": {"5 nm": [33.1, 40.6], "10 nm": [28.9, 31.9], "20 nm": [26.7, 28.0]}}, "by_top_face_in_r²SCAN_uohm_cm": {"(001), with the current along [110]": {"film": {"5 nm": 28.7, "10 nm": 26.6, "20 nm": 25.6}, "line": {"5 nm": 38.2, "10 nm": 30.9, "20 nm": 27.5}}, "(001), with the current at right angles to [110]": {"film": {"5 nm": 28.7, "10 nm": 26.6, "20 nm": 25.6}, "line": {"5 nm": 38.3, "10 nm": 30.9, "20 nm": 27.6}}, "(110), with the current along [1-10]": {"film": {"5 nm": 34.0, "10 nm": 28.8, "20 nm": 26.5}, "line": {"5 nm": 38.2, "10 nm": 30.9, "20 nm": 27.6}}, "(110), with the current at right angles to [1-10]": {"film": {"5 nm": 29.2, "10 nm": 26.8, "20 nm": 25.7}, "line": {"5 nm": 33.1, "10 nm": 28.9, "20 nm": 26.7}}, "(111), with the current along [10-1]": {"film": {"5 nm": 32.7, "10 nm": 28.3, "20 nm": 26.3}, "line": {"5 nm": 38.9, "10 nm": 31.3, "20 nm": 27.8}}, "(111), with the current at right angles to [10-1]": {"film": {"5 nm": 32.7, "10 nm": 28.3, "20 nm": 26.3}, "line": {"5 nm": 38.9, "10 nm": 31.2, "20 nm": 27.7}}}, "mean_resistivity_of_a_10_nm_line": {"range_across_methods_as_percent_of_their_mean": 23.0, "over_copper's_in_the_same_functional": {"r²SCAN": 3.82, "PBEsol": 3.04, "RPBE": 3.35, "r²SCAN with spin–orbit coupling": 3.83}}, "mean_resistivity_of_a_5_nm_line": {"range_across_methods_as_percent_of_their_mean": 18.0, "over_copper's_in_the_same_functional": {"r²SCAN": 2.64, "PBEsol": 2.22, "RPBE": 2.37, "r²SCAN with spin–orbit coupling": 2.65}}, "run_times": ["r²SCAN relaxation of the crystal, with a search for lower electronic states, in the DFT code (2 atoms): 13 s on 32 vCPUs (AMD EPYC).", "PBEsol relaxation of the crystal, with a search for lower electronic states, in the DFT code (2 atoms): 12 s on 32 vCPUs (AMD EPYC).", "RPBE relaxation of the crystal, with a search for lower electronic states, in the DFT code (2 atoms): 28 s on 32 vCPUs (Intel Xeon).", "r²SCAN phonons and phonon-limited resistivity, in the DFT code (2 atoms): 283 s on 32 vCPUs (AMD EPYC 9755).", "PBEsol phonons and phonon-limited resistivity, in the DFT code (2 atoms): 92 s on 32 vCPUs (AMD EPYC).", "RPBE phonons and phonon-limited resistivity, in the DFT code (2 atoms): 236 s on 32 vCPUs (AMD EPYC 9755).", "r²SCAN with spin–orbit coupling phonons and phonon-limited resistivity, in the DFT code (2 atoms): 795 s on 32 vCPUs (AMD EPYC 9755)."]}